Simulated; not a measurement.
{"formula": "BaAu2Ga", "space_group": "Pmmn", "property": "Mössbauer parameters", "of": {"nucleus": "197Au"}, "method": {"name": "r²SCAN", "program": "dft", "known_error": "Those of linear gold(I) were 11 to 38% too small, and those of square-planar gold(III) up to 1.9 mm/s off, most of all where the measured one is near zero."}, "notes": ["Spin–orbit coupling is left out, which can move the gradients at and beside Au. In our tests it moved some heavy elements' by next to nothing, and Bi's in Bi₂Se₃ by over half.", "The line was fitted to shifts from −1.47 to +2.45 mm/s, so one outside that range may be further off."], "values": {"sites": {"Au": {"isomer_shift_mm_per_s": null, "quadrupole_splitting_mm_per_s": 2.47, "Vzz_1e21_V_per_m2": 23.2, "asymmetry": 0.21, "Vzz_axis": "at 76° to its shortest bond (to Ga)"}}}, "structure": {"origin_choice": 2, "cell": {"a": 4.636, "b": 7.111, "c": 6.234}, "sites": [["Ba", "2a", 0.25, 0.25, 0.1244], ["Au", "4e", 0.25, 0.044, 0.6291], ["Ga", "2b", 0.25, 0.75, 0.3552]], "relaxed_in": "r²SCAN", "starting_structure": "a calculated one from the Open Quantum Materials Database"}, "ground_state": {"method": "r²SCAN", "program": "dft", "energy_above_hull_meV_per_atom": 88, "magnetic_order": "none"}, "notes_on_the_results": {"notes": ["The parameters are for atoms at rest. Velocities are for the γ ray of 77.3 keV. The splitting has the sign of eQVzz, for the ground level's tabulated quadrupole moment Q of +547 mb (Stone, IAEA, INDC(NDS)-0833, 2021).", "At Au the isomer shift comes out as +4.55 mm/s.", "By Löwdin's projections in the DFT code, Au's d orbitals hold 9.66 electrons, and dxy + dx²−y² − (dxz + dyz)/2 − dz² is −0.05, with z along the axis of Vzz. These counts move charge from anions to cations, so they compare only between sites with like neighbours, and to about 0.03 electron. A positive imbalance makes Vzz more positive, but uneven p orbitals, which aren't counted, often outweigh it.", "The isomer shift is against a source in Pt, from the density at the nucleus by a straight line that is fitted to the measured shifts of 12 sites. It misses those by nearly a fifth of their range, so the shift isn't given as a value."]}, "run_times": {"this_property": ["r²SCAN single point with electric field gradients (8 atoms, 1,980 k-points): 2.8 min on 4 vCPUs (Intel Xeon).", "r²SCAN single point with electric field gradients on a coarser k-mesh as a check (8 atoms, 896 k-points): 65 s on 4 vCPUs (Intel Xeon).", "r²SCAN single point (8 atoms, 420 k-points): 48 s on 4 vCPUs (Intel Xeon).", "Together these used 19 vCPU-minutes."]}}